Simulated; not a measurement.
{"material": "amorphous Ta₀.₈B₀.₂O₂.₃ on GaN", "family": "amorphous insulators on GaN and silicon carbide", "design": {"channel": "GaN", "host": "Ta", "guest": "B", "share": 0.2, "nitrogen": 0}, "what": "one periodic stack of amorphous Ta₀.₈B₀.₂O₂.₃ and GaN(0001), with two interfaces", "formula": "Ga120Ta24B6H18N120O78", "method": "Quenched from the melt with the learned potential PET-MAD, and partly relaxed in r²SCAN with the channel's inner planes held. The barriers use this stack's line-up, HSE06 edges for the channel, and dielectric-dependent PBE0 edges for the vibrating glass. The channel is two mirrored halves, whose backs are capped with hydrogen and face each other across a gap.", "check_against_measurements": {"summary": "Barriers for holes were compared with 18 photoemission values from three groups, mostly of simple oxides on GaN. A change of insulator within one group's values was 0.63 eV off, against 1.03 eV for predicting no change, but among the metal oxides alone it was hardly better than predicting no change. Barriers for electrons failed the same check (1.6 eV off, no better than no change), and oxynitrides, the interface's own dipole and the other properties are unchecked.", "properties": {"barrier for holes": {"bar": "missed, with an error in a change of 0.63 eV, where 0.5 was allowed and predicting no change gives 1.03", "least_change_taken_as_resolved": "0.65 eV"}}, "failed": {"barrier for electrons": "an error in a change of 1.63 eV, against a bar of 0.50 and 1.60 for predicting no change"}}, "known_limit": "Against 12 measured cases on GaN and SiC, ten of this method's conduction edges were within about 0.8 eV, as often high as low. MgO's was about 3 eV too low, and that of an oxide of Al and Ti 1.5 eV too high. So a change in the barrier for electrons between insulators was no better than predicting none.", "caveats": ["By our own rule, a cell is partly crystallised if its cations' strongest Bragg peak is over half a perfect crystal's. Glassy ones have 0.15 to 0.4 of it, and some lie between.", "The hybrid's gaps of these glasses can miss those of real films by about 2 eV either way. Silica's is 9.9 eV against a measured 8.9 (Afanas'ev and Stesmans, 2000), and MgO's barriers on GaN are 2.3 eV for holes and 0.1 for electrons, against a measured 1.2 and 2.8 (Supardan and colleagues, 2019)."], "against_photoemission": "This very pair wasn't compared. In the check's Ta₂O₅ on GaN, the insulator's conduction edge over the channel's valence edge is 0.78 eV above one group's measured value, and the barrier for holes is 0.44 eV above one group's measured value. This design may miss by another amount.", "quench_ps": 13.8, "partly_crystallised": false, "strongest_bragg_peak_of_the_cations": 0.441, "barriers_ev": {"electrons": 1.657, "holes": 1.041}, "r2scan_gap_at_one_k_point_ev": 2.429, "largest_force_left_ev_angstrom": 0.334, "structure_from_learned_potential": {"lattice_angstrom": [[9.567, 5.524, 0.0], [-9.567, 5.524, 0.0], [0.0, 0.0, 45.441]], "sites_fractional": [["Ga", 0.997, 0.5051, 0.6177], ["Ga", 0.1693, 0.8405, 0.6175], ["Ga", 0.0002, 0.0057, 0.6166], ["Ga", 0.1636, 0.3399, 0.6181], ["Ga", 0.3382, 0.6736, 0.6182], ["Ga", 0.3288, 0.1721, 0.6152], ["Ga", 0.4955, 0.5045, 0.6185], ["Ga", 0.6721, 0.8363, 0.6182], ["Ga", 0.5009, 0.0002, 0.6175], ["Ga", 0.6662, 0.3393, 0.6175], ["Ga", 0.8347, 0.6716, 0.6142], ["Ga", 0.841, 0.1723, 0.6166], ["N", 0.1687, 0.6722, 0.6052], ["N", 0.3363, 0.006, 0.6031], ["N", 0.1616, 0.1734, 0.6023], ["N", 0.3299, 0.5046, 0.6034], ["N", 0.5055, 0.8356, 0.6034], ["N", 0.4985, 0.3384, 0.604], ["N", 0.6644, 0.6672, 0.6033], ["N", 0.833, 0.0016, 0.6026], ["N", 0.6686, 0.1707, 0.6054], ["N", 0.8319, 0.5031, 0.6021], ["N", 0.0035, 0.8391, 0.6025], ["N", 0.0008, 0.3437, 0.6024], ["Ga", 0.167, 0.667, 0.5611], ["Ga", 0.3338, 0.0006, 0.5603], ["Ga", 0.1653, 0.1677, 0.5599], ["Ga", 0.3325, 0.5003, 0.5607], ["Ga", 0.501, 0.8332, 0.5605], ["Ga", 0.5002, 0.3347, 0.5606], ["Ga", 0.6655, 0.6666, 0.5603], ["Ga", 0.8331, 0.9997, 0.5601], ["Ga", 0.6672, 0.1672, 0.5611], ["Ga", 0.8335, 0.4999, 0.5598], ["Ga", 0.0011, 0.8345, 0.5599], ["Ga", 0.0007, 0.335, 0.5602], ["N", 0.0, 0.5, 0.5462], ["N", 0.1667, 0.8333, 0.5462], ["N", 0.0, 0.0, 0.5462], ["N", 0.1667, 0.3333, 0.5462], ["N", 0.3333, 0.6667, 0.5462], ["N", 0.3333, 0.1667, 0.5462], ["N", 0.5, 0.5, 0.5462], ["N", 0.6667, 0.8333, 0.5462], ["N", 0.5, 0.0, 0.5462], ["N", 0.6667, 0.3333, 0.5462], ["N", 0.8333, 0.6667, 0.5462], ["N", 0.8333, 0.1667, 0.5462], ["Ga", 0.0, 0.5, 0.5031], ["Ga", 0.1667, 0.8333, 0.5031], ["Ga", 0.0, 0.0, 0.5031], ["Ga", 0.1667, 0.3333, 0.5031], ["Ga", 0.3333, 0.6667, 0.5031], ["Ga", 0.3333, 0.1667, 0.5031], ["Ga", 0.5, 0.5, 0.5031], ["Ga", 0.6667, 0.8333, 0.5031], ["Ga", 0.5, 0.0, 0.5031], ["Ga", 0.6667, 0.3333, 0.5031], ["Ga", 0.8333, 0.6667, 0.5031], ["Ga", 0.8333, 0.1667, 0.5031], ["N", 0.1667, 0.6667, 0.489], ["N", 0.3333, 1.0, 0.489], ["N", 0.1667, 0.1667, 0.489], ["N", 0.3333, 0.5, 0.489], ["N", 0.5, 0.8333, 0.489], ["N", 0.5, 0.3333, 0.489], ["N", 0.6667, 0.6667, 0.489], ["N", 0.8333, 1.0, 0.489], ["N", 0.6667, 0.1667, 0.489], ["N", 0.8333, 0.5, 0.489], ["N", 0.0, 0.8333, 0.489], ["N", 1.0, 0.3333, 0.489], ["Ga", 0.1667, 0.6667, 0.446], ["Ga", 0.3333, 1.0, 0.446], ["Ga", 0.1667, 0.1667, 0.446], ["Ga", 0.3333, 0.5, 0.446], ["Ga", 0.5, 0.8333, 0.446], ["Ga", 0.5, 0.3333, 0.446], ["Ga", 0.6667, 0.6667, 0.446], ["Ga", 0.8333, 1.0, 0.446], ["Ga", 0.6667, 0.1667, 0.446], ["Ga", 0.8333, 0.5, 0.446], ["Ga", 0.0, 0.8333, 0.446], ["Ga", 1.0, 0.3333, 0.446], ["N", 0.0, 0.5, 0.4319], ["N", 0.1667, 0.8333, 0.4319], ["N", 0.0, 0.0, 0.4319], ["N", 0.1667, 0.3333, 0.4319], ["N", 0.3333, 0.6667, 0.4319], ["N", 0.3333, 0.1667, 0.4319], ["N", 0.5, 0.5, 0.4319], ["N", 0.6667, 0.8333, 0.4319], ["N", 0.5, 0.0, 0.4319], ["N", 0.6667, 0.3333, 0.4319], ["N", 0.8333, 0.6667, 0.4319], ["N", 0.8333, 0.1667, 0.4319], ["Ga", 0.0, 0.5, 0.3888], ["Ga", 0.1667, 0.8333, 0.3888], ["Ga", 0.0, 0.0, 0.3888], ["Ga", 0.1667, 0.3333, 0.3888], ["Ga", 0.3333, 0.6667, 0.3888], ["Ga", 0.3333, 0.1667, 0.3888], ["Ga", 0.5, 0.5, 0.3888], ["Ga", 0.6667, 0.8333, 0.3888], ["Ga", 0.5, 0.0, 0.3888], ["Ga", 0.6667, 0.3333, 0.3888], ["Ga", 0.8333, 0.6667, 0.3888], ["Ga", 0.8333, 0.1667, 0.3888], ["N", 0.1667, 0.6667, 0.3747], ["N", 0.3333, 1.0, 0.3747], ["N", 0.1667, 0.1667, 0.3747], ["N", 0.3333, 0.5, 0.3747], ["N", 0.5, 0.8333, 0.3747], ["N", 0.5, 0.3333, 0.3747], ["N", 0.6667, 0.6667, 0.3747], ["N", 0.8333, 1.0, 0.3747], ["N", 0.6667, 0.1667, 0.3747], ["N", 0.8333, 0.5, 0.3747], ["N", 0.0, 0.8333, 0.3747], ["N", 1.0, 0.3333, 0.3747], ["H", 0.3333, 1.0, 0.3523], ["H", 0.1667, 0.1667, 0.3523], ["H", 0.3333, 0.5, 0.3523], ["H", 0.5, 0.8333, 0.3523], ["H", 0.6667, 0.6667, 0.3523], ["H", 0.6667, 0.1667, 0.3523], ["H", 0.8333, 0.5, 0.3523], ["H", 0.0, 0.8333, 0.3523], ["H", 1.0, 0.3333, 0.3523], ["Ga", 0.0003, 0.4939, 0.9967], ["Ga", 0.1682, 0.8331, 0.0016], ["Ga", 0.0055, 0.0015, 0.9972], ["Ga", 0.1711, 0.3335, 0.0075], ["Ga", 0.3362, 0.6663, 0.0023], ["Ga", 0.3396, 0.1673, 0.0], ["Ga", 0.4999, 0.4953, 0.0011], ["Ga", 0.6657, 0.8356, 0.9974], ["Ga", 0.4998, 0.0013, 0.002], ["Ga", 0.6666, 0.3347, 0.998], ["Ga", 0.8367, 0.6667, 0.9974], ["Ga", 0.832, 0.1737, 0.0016], ["N", 0.1648, 0.6627, 0.0142], ["N", 0.3325, 0.9989, 0.0152], ["N", 0.17, 0.1659, 0.014], ["N", 0.3369, 0.5002, 0.0155], ["N", 0.5028, 0.834, 0.0147], ["N", 0.5016, 0.3311, 0.0155], ["N", 0.6693, 0.6692, 0.0119], ["N", 0.8368, 0.0039, 0.0112], ["N", 0.6646, 0.1698, 0.0154], ["N", 0.8375, 0.5006, 0.0121], ["N", 0.9994, 0.8336, 0.0132], ["N", 0.0063, 0.3357, 0.0153], ["Ga", 0.1655, 0.6655, 0.0568], ["Ga", 0.3334, 0.9999, 0.0576], ["Ga", 0.1671, 0.1645, 0.0576], ["Ga", 0.3353, 0.5013, 0.0585], ["Ga", 0.5012, 0.8339, 0.0573], ["Ga", 0.5007, 0.3325, 0.0574], ["Ga", 0.6679, 0.6677, 0.0559], ["Ga", 0.834, 0.0002, 0.0559], ["Ga", 0.6659, 0.1679, 0.0575], ["Ga", 0.834, 0.5, 0.0557], ["Ga", 0.9993, 0.8328, 0.0564], ["Ga", 0.9998, 0.3347, 0.0581], ["N", 0.0, 0.5, 0.0712], ["N", 0.1667, 0.8333, 0.0712], ["N", 0.0, 0.0, 0.0712], ["N", 0.1667, 0.3333, 0.0712], ["N", 0.3333, 0.6667, 0.0712], ["N", 0.3333, 0.1667, 0.0712], ["N", 0.5, 0.5, 0.0712], ["N", 0.6667, 0.8333, 0.0712], ["N", 0.5, 0.0, 0.0712], ["N", 0.6667, 0.3333, 0.0712], ["N", 0.8333, 0.6667, 0.0712], ["N", 0.8333, 0.1667, 0.0712], ["Ga", 0.0, 0.5, 0.1143], ["Ga", 0.1667, 0.8333, 0.1143], ["Ga", 0.0, 0.0, 0.1143], ["Ga", 0.1667, 0.3333, 0.1143], ["Ga", 0.3333, 0.6667, 0.1143], ["Ga", 0.3333, 0.1667, 0.1143], ["Ga", 0.5, 0.5, 0.1143], ["Ga", 0.6667, 0.8333, 0.1143], ["Ga", 0.5, 0.0, 0.1143], ["Ga", 0.6667, 0.3333, 0.1143], ["Ga", 0.8333, 0.6667, 0.1143], ["Ga", 0.8333, 0.1667, 0.1143], ["N", 0.1667, 0.6667, 0.1284], ["N", 0.3333, 1.0, 0.1284], ["N", 0.1667, 0.1667, 0.1284], ["N", 0.3333, 0.5, 0.1284], ["N", 0.5, 0.8333, 0.1284], ["N", 0.5, 0.3333, 0.1284], ["N", 0.6667, 0.6667, 0.1284], ["N", 0.8333, 1.0, 0.1284], ["N", 0.6667, 0.1667, 0.1284], ["N", 0.8333, 0.5, 0.1284], ["N", 0.0, 0.8333, 0.1284], ["N", 1.0, 0.3333, 0.1284], ["Ga", 0.1667, 0.6667, 0.1715], ["Ga", 0.3333, 1.0, 0.1715], ["Ga", 0.1667, 0.1667, 0.1715], ["Ga", 0.3333, 0.5, 0.1715], ["Ga", 0.5, 0.8333, 0.1715], ["Ga", 0.5, 0.3333, 0.1715], ["Ga", 0.6667, 0.6667, 0.1715], ["Ga", 0.8333, 1.0, 0.1715], ["Ga", 0.6667, 0.1667, 0.1715], ["Ga", 0.8333, 0.5, 0.1715], ["Ga", 0.0, 0.8333, 0.1715], ["Ga", 1.0, 0.3333, 0.1715], ["N", 0.0, 0.5, 0.1855], ["N", 0.1667, 0.8333, 0.1855], ["N", 0.0, 0.0, 0.1855], ["N", 0.1667, 0.3333, 0.1855], ["N", 0.3333, 0.6667, 0.1855], ["N", 0.3333, 0.1667, 0.1855], ["N", 0.5, 0.5, 0.1855], ["N", 0.6667, 0.8333, 0.1855], ["N", 0.5, 0.0, 0.1855], ["N", 0.6667, 0.3333, 0.1855], ["N", 0.8333, 0.6667, 0.1855], ["N", 0.8333, 0.1667, 0.1855], ["Ga", 0.0, 0.5, 0.2286], ["Ga", 0.1667, 0.8333, 0.2286], ["Ga", 0.0, 0.0, 0.2286], ["Ga", 0.1667, 0.3333, 0.2286], ["Ga", 0.3333, 0.6667, 0.2286], ["Ga", 0.3333, 0.1667, 0.2286], ["Ga", 0.5, 0.5, 0.2286], ["Ga", 0.6667, 0.8333, 0.2286], ["Ga", 0.5, 0.0, 0.2286], ["Ga", 0.6667, 0.3333, 0.2286], ["Ga", 0.8333, 0.6667, 0.2286], ["Ga", 0.8333, 0.1667, 0.2286], ["N", 0.1667, 0.6667, 0.2427], ["N", 0.3333, 1.0, 0.2427], ["N", 0.1667, 0.1667, 0.2427], ["N", 0.3333, 0.5, 0.2427], ["N", 0.5, 0.8333, 0.2427], ["N", 0.5, 0.3333, 0.2427], ["N", 0.6667, 0.6667, 0.2427], ["N", 0.8333, 1.0, 0.2427], ["N", 0.6667, 0.1667, 0.2427], ["N", 0.8333, 0.5, 0.2427], ["N", 0.0, 0.8333, 0.2427], ["N", 1.0, 0.3333, 0.2427], ["H", 0.3333, 1.0, 0.2652], ["H", 0.1667, 0.1667, 0.2652], ["H", 0.3333, 0.5, 0.2652], ["H", 0.5, 0.8333, 0.2652], ["H", 0.6667, 0.6667, 0.2652], ["H", 0.6667, 0.1667, 0.2652], ["H", 0.8333, 0.5, 0.2652], ["H", 0.0, 0.8333, 0.2652], ["H", 1.0, 0.3333, 0.2652], ["O", 0.5739, 0.9376, 0.7321], ["O", 0.6547, 0.8578, 0.9568], ["O", 0.3666, 0.3965, 0.7089], ["Ta", 0.8555, 0.8453, 0.683], ["O", 0.342, 0.0386, 0.9034], ["O", 0.786, 0.1457, 0.8055], ["O", 0.7936, 0.4799, 0.7742], ["O", 0.1858, 0.8267, 0.9609], ["O", 0.0497, 0.9472, 0.709], ["O", 0.2547, 0.6562, 0.8186], ["O", 0.4049, 0.9406, 0.8021], ["Ta", 0.8186, 0.5192, 0.6791], ["O", 0.1855, 0.8705, 0.6586], ["O", 0.9085, 0.1215, 0.8472], ["Ta", 0.2096, 0.6917, 0.9417], ["O", 0.4648, 0.6314, 0.8342], ["B", 0.5611, 0.957, 0.8706], ["Ta", 0.2095, 0.2132, 0.8251], ["O", 0.6724, 0.3783, 0.6576], ["O", 0.3749, 0.8467, 0.7009], ["O", 0.9098, 0.1778, 0.6533], ["O", 0.959, 0.5117, 0.6578], ["Ta", 0.7949, 0.5838, 0.9202], ["O", 0.1356, 0.8505, 0.8553], ["Ta", 0.7613, 0.2969, 0.7858], ["Ta", 0.8081, 0.2337, 0.8461], ["O", 0.6568, 0.4204, 0.715], ["O", 0.4108, 0.3817, 0.8356], ["O", 0.1678, 0.3246, 0.8562], ["Ta", 0.5841, 0.9444, 0.9329], ["O", 0.8433, 0.6992, 0.8872], ["O", 0.6402, 0.8934, 0.8261], ["Ta", 0.4474, 0.8041, 0.8143], ["O", 0.8169, 0.6737, 0.7049], ["O", 0.0431, 0.5209, 0.9555], ["Ta", 0.7971, 0.6111, 0.7469], ["O", 0.9279, 0.5276, 0.7168], ["O", 0.9752, 0.3025, 0.6967], ["Ta", 0.6316, 0.8102, 0.7448], ["O", 0.0522, 0.0142, 0.9583], ["B", 0.4432, 0.9187, 0.7258], ["O", 0.8733, 0.8621, 0.8364], ["Ta", 0.1446, 0.4811, 0.8014], ["O", 0.9196, 0.2985, 0.8811], ["O", 0.0397, 0.0826, 0.7991], ["O", 0.637, 0.0935, 0.8612], ["Ta", 0.1963, 0.0179, 0.6795], ["O", 0.5112, 0.6858, 0.7126], ["O", 0.3856, 0.835, 0.92], ["O", 0.0933, 0.8866, 0.9077], ["O", 0.6006, 0.4838, 0.9195], ["O", 0.1233, 0.0835, 0.8564], ["B", 0.5619, 0.4299, 0.9485], ["O", 0.3622, 0.7084, 0.6601], ["O", 0.1489, 0.3663, 0.6587], ["Ta", 0.0216, 0.4314, 0.7274], ["O", 0.7248, 0.3261, 0.8267], ["O", 0.8462, 0.6807, 0.6552], ["O", 0.2802, 0.1685, 0.6539], ["O", 0.038, 0.2832, 0.9242], ["Ta", 0.3746, 0.0703, 0.7776], ["B", 0.4093, 0.8447, 0.6721], ["Ta", 0.8328, 0.9846, 0.8152], ["O", 0.198, 0.1974, 0.9088], ["O", 0.4627, 0.5275, 0.6571], ["O", 0.3206, 0.1389, 0.812], ["O", 0.4702, 0.4559, 0.9622], ["O", 0.649, 0.6411, 0.7546], ["O", 0.6465, 0.3825, 0.9597], ["O", 0.0587, 0.1655, 0.7402], ["Ta", 0.9851, 0.8826, 0.8719], ["O", 0.7946, 0.8953, 0.7176], ["B", 0.0125, 0.2829, 0.6691], ["O", 0.85, 0.4535, 0.9129], ["B", 0.439, 0.5078, 0.8358], ["O", 0.9342, 0.9989, 0.8934], ["O", 0.3331, 0.6531, 0.9622], ["Ta", 0.8859, 0.3115, 0.9289], ["O", 0.9713, 0.3946, 0.8182], ["O", 0.849, 0.6745, 0.9561], ["O", 0.522, 0.0167, 0.9625], ["O", 0.9347, 0.7787, 0.759], ["Ta", 0.3687, 0.5542, 0.6892], ["Ta", 0.2625, 0.8667, 0.8851], ["O", 0.3791, 0.9616, 0.7446], ["O", 0.4817, 0.964, 0.6569], ["Ta", 0.4609, 0.3047, 0.7196], ["O", 0.8437, 0.2811, 0.9694], ["O", 0.7313, 0.1331, 0.9229], ["O", 0.5838, 0.1818, 0.7734], ["O", 0.128, 0.5276, 0.7635], ["O", 0.0096, 0.9801, 0.6576], ["O", 0.7217, 0.8404, 0.6578], ["O", 0.4209, 0.8771, 0.8598], ["O", 0.802, 0.9283, 0.7731], ["O", 0.8838, 0.3036, 0.7546], ["O", 0.3645, 0.1251, 0.703], ["Ta", 0.2016, 0.0618, 0.9317], ["Ta", 0.0475, 0.2005, 0.8852], ["O", 0.4969, 0.7639, 0.7775], ["O", 0.6087, 0.9054, 0.8912], ["O", 0.3401, 0.1515, 0.9602], ["O", 0.1903, 0.0153, 0.7635], ["O", 0.2138, 0.3598, 0.7984], ["Ta", 0.0172, 0.0039, 0.7552], ["O", 0.2075, 0.5291, 0.7095], ["O", 0.1493, 0.6793, 0.9016], ["O", 0.4225, 0.2614, 0.7579]]}, "structure_after_r2scan": {"lattice_angstrom": [[9.567, 5.524, 0.0], [-9.567, 5.524, 0.0], [0.0, 0.0, 45.441]], "sites_fractional": [["Ga", 0.9964, 0.5008, 0.6174], ["Ga", 0.1684, 0.8357, 0.6165], ["Ga", 0.9986, 0.0011, 0.6174], ["Ga", 0.163, 0.3354, 0.6182], ["Ga", 0.3369, 0.6687, 0.6177], ["Ga", 0.3274, 0.1666, 0.6158], ["Ga", 0.4942, 0.4994, 0.6187], ["Ga", 0.671, 0.8318, 0.6185], ["Ga", 0.4992, 0.9943, 0.6177], ["Ga", 0.664, 0.334, 0.6169], ["Ga", 0.8344, 0.6673, 0.6144], ["Ga", 0.8401, 0.1685, 0.6167], ["N", 0.1675, 0.6675, 0.6045], ["N", 0.3361, 0.0021, 0.603], ["N", 0.1605, 0.1692, 0.6027], ["N", 0.3292, 0.5001, 0.6034], ["N", 0.5048, 0.8309, 0.6031], ["N", 0.4965, 0.3337, 0.6039], ["N", 0.6636, 0.6625, 0.6035], ["N", 0.8324, 0.9981, 0.6029], ["N", 0.6674, 0.1658, 0.6053], ["N", 0.8309, 0.4988, 0.602], ["N", 0.0022, 0.8357, 0.6025], ["N", 0.0009, 0.3396, 0.6025], ["Ga", 0.1668, 0.6664, 0.5608], ["Ga", 0.334, 0.0004, 0.5603], ["Ga", 0.165, 0.1673, 0.5602], ["Ga", 0.3324, 0.4997, 0.5607], ["Ga", 0.5011, 0.8327, 0.5605], ["Ga", 0.4996, 0.334, 0.5606], ["Ga", 0.6654, 0.6661, 0.5605], ["Ga", 0.8331, 0.9992, 0.5604], ["Ga", 0.6668, 0.1663, 0.5611], ["Ga", 0.8333, 0.4996, 0.5597], ["Ga", 0.0008, 0.8343, 0.5599], ["Ga", 0.0008, 0.3346, 0.5602], ["N", 0.0, 0.5, 0.5462], ["N", 0.1667, 0.8333, 0.5462], ["N", 0.0, 0.0, 0.5462], ["N", 0.1667, 0.3333, 0.5462], ["N", 0.3333, 0.6667, 0.5462], ["N", 0.3333, 0.1667, 0.5462], ["N", 0.5, 0.5, 0.5462], ["N", 0.6667, 0.8333, 0.5462], ["N", 0.5, 0.0, 0.5462], ["N", 0.6667, 0.3333, 0.5462], ["N", 0.8333, 0.6667, 0.5462], ["N", 0.8333, 0.1667, 0.5462], ["Ga", 0.0, 0.5, 0.5031], ["Ga", 0.1667, 0.8333, 0.5031], ["Ga", 0.0, 0.0, 0.5031], ["Ga", 0.1667, 0.3333, 0.5031], ["Ga", 0.3333, 0.6667, 0.5031], ["Ga", 0.3333, 0.1667, 0.5031], ["Ga", 0.5, 0.5, 0.5031], ["Ga", 0.6667, 0.8333, 0.5031], ["Ga", 0.5, 0.0, 0.5031], ["Ga", 0.6667, 0.3333, 0.5031], ["Ga", 0.8333, 0.6667, 0.5031], ["Ga", 0.8333, 0.1667, 0.5031], ["N", 0.1667, 0.6667, 0.489], ["N", 0.3333, 1.0, 0.489], ["N", 0.1667, 0.1667, 0.489], ["N", 0.3333, 0.5, 0.489], ["N", 0.5, 0.8333, 0.489], ["N", 0.5, 0.3333, 0.489], ["N", 0.6667, 0.6667, 0.489], ["N", 0.8333, 1.0, 0.489], ["N", 0.6667, 0.1667, 0.489], ["N", 0.8333, 0.5, 0.489], ["N", 0.0, 0.8333, 0.489], ["N", 1.0, 0.3333, 0.489], ["Ga", 0.1667, 0.6667, 0.446], ["Ga", 0.3333, 1.0, 0.446], ["Ga", 0.1667, 0.1667, 0.446], ["Ga", 0.3333, 0.5, 0.446], ["Ga", 0.5, 0.8333, 0.446], ["Ga", 0.5, 0.3333, 0.446], ["Ga", 0.6667, 0.6667, 0.446], ["Ga", 0.8333, 1.0, 0.446], ["Ga", 0.6667, 0.1667, 0.446], ["Ga", 0.8333, 0.5, 0.446], ["Ga", 0.0, 0.8333, 0.446], ["Ga", 1.0, 0.3333, 0.446], ["N", 0.0, 0.5, 0.4319], ["N", 0.1667, 0.8333, 0.4319], ["N", 0.0, 0.0, 0.4319], ["N", 0.1667, 0.3333, 0.4319], ["N", 0.3333, 0.6667, 0.4319], ["N", 0.3333, 0.1667, 0.4319], ["N", 0.5, 0.5, 0.4319], ["N", 0.6667, 0.8333, 0.4319], ["N", 0.5, 0.0, 0.4319], ["N", 0.6667, 0.3333, 0.4319], ["N", 0.8333, 0.6667, 0.4319], ["N", 0.8333, 0.1667, 0.4319], ["Ga", 0.0, 0.5, 0.3888], ["Ga", 0.1667, 0.8333, 0.3888], ["Ga", 0.0, 0.0, 0.3888], ["Ga", 0.1667, 0.3333, 0.3888], ["Ga", 0.3333, 0.6667, 0.3888], ["Ga", 0.3333, 0.1667, 0.3888], ["Ga", 0.5, 0.5, 0.3888], ["Ga", 0.6667, 0.8333, 0.3888], ["Ga", 0.5, 0.0, 0.3888], ["Ga", 0.6667, 0.3333, 0.3888], ["Ga", 0.8333, 0.6667, 0.3888], ["Ga", 0.8333, 0.1667, 0.3888], ["N", 0.1667, 0.6667, 0.3747], ["N", 0.3333, 1.0, 0.3747], ["N", 0.1667, 0.1667, 0.3747], ["N", 0.3333, 0.5, 0.3747], ["N", 0.5, 0.8333, 0.3747], ["N", 0.5, 0.3333, 0.3747], ["N", 0.6667, 0.6667, 0.3747], ["N", 0.8333, 1.0, 0.3747], ["N", 0.6667, 0.1667, 0.3747], ["N", 0.8333, 0.5, 0.3747], ["N", 0.0, 0.8333, 0.3747], ["N", 1.0, 0.3333, 0.3747], ["H", 0.3333, 1.0, 0.3523], ["H", 0.1667, 0.1667, 0.3523], ["H", 0.3333, 0.5, 0.3523], ["H", 0.5, 0.8333, 0.3523], ["H", 0.6667, 0.6667, 0.3523], ["H", 0.6667, 0.1667, 0.3523], ["H", 0.8333, 0.5, 0.3523], ["H", 0.0, 0.8333, 0.3523], ["H", 1.0, 0.3333, 0.3523], ["Ga", 0.0031, 0.4989, 0.9991], ["Ga", 0.1683, 0.8344, 0.0016], ["Ga", 0.0053, 0.0011, 0.9968], ["Ga", 0.1696, 0.334, 0.0069], ["Ga", 0.3369, 0.6685, 0.0022], ["Ga", 0.3385, 0.1672, 0.999], ["Ga", 0.4972, 0.495, 0.0013], ["Ga", 0.665, 0.8334, 0.9978], ["Ga", 0.5004, 0.0011, 0.0013], ["Ga", 0.6648, 0.3365, 0.9988], ["Ga", 0.8361, 0.6661, 0.9978], ["Ga", 0.8311, 0.1714, 0.0014], ["N", 0.1674, 0.6664, 0.0151], ["N", 0.3337, 0.0004, 0.0148], ["N", 0.1696, 0.1665, 0.0137], ["N", 0.335, 0.5011, 0.0155], ["N", 0.5037, 0.8347, 0.015], ["N", 0.4993, 0.3306, 0.0156], ["N", 0.6681, 0.6669, 0.0122], ["N", 0.8365, 0.0025, 0.0114], ["N", 0.6648, 0.1709, 0.0149], ["N", 0.8365, 0.5001, 0.0129], ["N", 0.999, 0.8337, 0.0133], ["N", 0.0037, 0.3351, 0.0152], ["Ga", 0.1664, 0.6666, 0.0573], ["Ga", 0.3337, 0.0002, 0.0572], ["Ga", 0.1672, 0.1646, 0.0572], ["Ga", 0.3349, 0.5014, 0.0584], ["Ga", 0.5012, 0.8342, 0.0573], ["Ga", 0.5, 0.3321, 0.0574], ["Ga", 0.6676, 0.6674, 0.056], ["Ga", 0.8339, 0.9998, 0.0558], ["Ga", 0.6656, 0.1678, 0.0572], ["Ga", 0.8335, 0.5, 0.0562], ["Ga", 0.9993, 0.833, 0.0564], ["Ga", 0.9995, 0.3343, 0.0581], ["N", 0.0, 0.5, 0.0712], ["N", 0.1667, 0.8333, 0.0712], ["N", 0.0, 0.0, 0.0712], ["N", 0.1667, 0.3333, 0.0712], ["N", 0.3333, 0.6667, 0.0712], ["N", 0.3333, 0.1667, 0.0712], ["N", 0.5, 0.5, 0.0712], ["N", 0.6667, 0.8333, 0.0712], ["N", 0.5, 0.0, 0.0712], ["N", 0.6667, 0.3333, 0.0712], ["N", 0.8333, 0.6667, 0.0712], ["N", 0.8333, 0.1667, 0.0712], ["Ga", 0.0, 0.5, 0.1143], ["Ga", 0.1667, 0.8333, 0.1143], ["Ga", 0.0, 0.0, 0.1143], ["Ga", 0.1667, 0.3333, 0.1143], ["Ga", 0.3333, 0.6667, 0.1143], ["Ga", 0.3333, 0.1667, 0.1143], ["Ga", 0.5, 0.5, 0.1143], ["Ga", 0.6667, 0.8333, 0.1143], ["Ga", 0.5, 0.0, 0.1143], ["Ga", 0.6667, 0.3333, 0.1143], ["Ga", 0.8333, 0.6667, 0.1143], ["Ga", 0.8333, 0.1667, 0.1143], ["N", 0.1667, 0.6667, 0.1284], ["N", 0.3333, 1.0, 0.1284], ["N", 0.1667, 0.1667, 0.1284], ["N", 0.3333, 0.5, 0.1284], ["N", 0.5, 0.8333, 0.1284], ["N", 0.5, 0.3333, 0.1284], ["N", 0.6667, 0.6667, 0.1284], ["N", 0.8333, 1.0, 0.1284], ["N", 0.6667, 0.1667, 0.1284], ["N", 0.8333, 0.5, 0.1284], ["N", 0.0, 0.8333, 0.1284], ["N", 1.0, 0.3333, 0.1284], ["Ga", 0.1667, 0.6667, 0.1715], ["Ga", 0.3333, 1.0, 0.1715], ["Ga", 0.1667, 0.1667, 0.1715], ["Ga", 0.3333, 0.5, 0.1715], ["Ga", 0.5, 0.8333, 0.1715], ["Ga", 0.5, 0.3333, 0.1715], ["Ga", 0.6667, 0.6667, 0.1715], ["Ga", 0.8333, 1.0, 0.1715], ["Ga", 0.6667, 0.1667, 0.1715], ["Ga", 0.8333, 0.5, 0.1715], ["Ga", 0.0, 0.8333, 0.1715], ["Ga", 1.0, 0.3333, 0.1715], ["N", 0.0, 0.5, 0.1855], ["N", 0.1667, 0.8333, 0.1855], ["N", 0.0, 0.0, 0.1855], ["N", 0.1667, 0.3333, 0.1855], ["N", 0.3333, 0.6667, 0.1855], ["N", 0.3333, 0.1667, 0.1855], ["N", 0.5, 0.5, 0.1855], ["N", 0.6667, 0.8333, 0.1855], ["N", 0.5, 0.0, 0.1855], ["N", 0.6667, 0.3333, 0.1855], ["N", 0.8333, 0.6667, 0.1855], ["N", 0.8333, 0.1667, 0.1855], ["Ga", 0.0, 0.5, 0.2286], ["Ga", 0.1667, 0.8333, 0.2286], ["Ga", 0.0, 0.0, 0.2286], ["Ga", 0.1667, 0.3333, 0.2286], ["Ga", 0.3333, 0.6667, 0.2286], ["Ga", 0.3333, 0.1667, 0.2286], ["Ga", 0.5, 0.5, 0.2286], ["Ga", 0.6667, 0.8333, 0.2286], ["Ga", 0.5, 0.0, 0.2286], ["Ga", 0.6667, 0.3333, 0.2286], ["Ga", 0.8333, 0.6667, 0.2286], ["Ga", 0.8333, 0.1667, 0.2286], ["N", 0.1667, 0.6667, 0.2427], ["N", 0.3333, 1.0, 0.2427], ["N", 0.1667, 0.1667, 0.2427], ["N", 0.3333, 0.5, 0.2427], ["N", 0.5, 0.8333, 0.2427], ["N", 0.5, 0.3333, 0.2427], ["N", 0.6667, 0.6667, 0.2427], ["N", 0.8333, 1.0, 0.2427], ["N", 0.6667, 0.1667, 0.2427], ["N", 0.8333, 0.5, 0.2427], ["N", 0.0, 0.8333, 0.2427], ["N", 1.0, 0.3333, 0.2427], ["H", 0.3333, 1.0, 0.2652], ["H", 0.1667, 0.1667, 0.2652], ["H", 0.3333, 0.5, 0.2652], ["H", 0.5, 0.8333, 0.2652], ["H", 0.6667, 0.6667, 0.2652], ["H", 0.6667, 0.1667, 0.2652], ["H", 0.8333, 0.5, 0.2652], ["H", 0.0, 0.8333, 0.2652], ["H", 1.0, 0.3333, 0.2652], ["O", 0.5617, 0.9066, 0.7335], ["O", 0.6494, 0.8395, 0.9573], ["O", 0.3405, 0.3691, 0.7103], ["Ta", 0.8457, 0.8194, 0.6836], ["O", 0.3356, 0.031, 0.9012], ["O", 0.7594, 0.1011, 0.8047], ["O", 0.7694, 0.4408, 0.7739], ["O", 0.183, 0.8261, 0.9611], ["O", 0.0296, 0.8969, 0.7069], ["O", 0.2379, 0.61, 0.8201], ["O", 0.3867, 0.8981, 0.8021], ["Ta", 0.8141, 0.5007, 0.6785], ["O", 0.1821, 0.8533, 0.6574], ["O", 0.8892, 0.0875, 0.8467], ["Ta", 0.1988, 0.6841, 0.9427], ["O", 0.4522, 0.5873, 0.8335], ["B", 0.5412, 0.9162, 0.8707], ["Ta", 0.1972, 0.1759, 0.8236], ["O", 0.6665, 0.3641, 0.6574], ["O", 0.3721, 0.8281, 0.7001], ["O", 0.9059, 0.1758, 0.6536], ["O", 0.9561, 0.4955, 0.6576], ["Ta", 0.7834, 0.5589, 0.9228], ["O", 0.1182, 0.8266, 0.856], ["Ta", 0.7449, 0.26, 0.7844], ["Ta", 0.7847, 0.1942, 0.845], ["O", 0.6282, 0.383, 0.7173], ["O", 0.3946, 0.3368, 0.8369], ["O", 0.1478, 0.2997, 0.8515], ["Ta", 0.5688, 0.9153, 0.9329], ["O", 0.8382, 0.6764, 0.8901], ["O", 0.619, 0.8518, 0.8281], ["Ta", 0.4271, 0.7613, 0.8148], ["O", 0.7821, 0.6339, 0.7037], ["O", 0.0433, 0.5216, 0.9592], ["Ta", 0.7651, 0.5651, 0.7459], ["O", 0.9076, 0.4971, 0.7169], ["O", 0.9787, 0.2759, 0.6992], ["Ta", 0.6129, 0.7731, 0.7448], ["O", 0.0538, 0.0145, 0.958], ["B", 0.4332, 0.8897, 0.7259], ["O", 0.8561, 0.8301, 0.8385], ["Ta", 0.1314, 0.4334, 0.8027], ["O", 0.9025, 0.2701, 0.879], ["O", 0.0196, 0.0398, 0.7996], ["O", 0.6191, 0.0537, 0.8616], ["Ta", 0.1813, 0.9931, 0.6787], ["O", 0.4904, 0.6551, 0.7131], ["O", 0.3719, 0.8274, 0.9193], ["O", 0.0894, 0.8768, 0.9086], ["O", 0.5884, 0.4743, 0.9199], ["O", 0.1094, 0.0601, 0.8568], ["B", 0.5489, 0.4234, 0.9488], ["O", 0.3573, 0.6912, 0.6593], ["O", 0.1492, 0.3551, 0.6596], ["Ta", 0.0131, 0.4105, 0.7278], ["O", 0.7074, 0.29, 0.8255], ["O", 0.8523, 0.6693, 0.6553], ["O", 0.2749, 0.1491, 0.6542], ["O", 0.0273, 0.263, 0.9217], ["Ta", 0.3576, 0.0297, 0.7777], ["B", 0.4055, 0.8269, 0.6713], ["Ta", 0.8094, 0.9451, 0.8159], ["O", 0.1944, 0.1883, 0.9069], ["O", 0.4534, 0.5052, 0.6576], ["O", 0.303, 0.0937, 0.8131], ["O", 0.4558, 0.446, 0.9629], ["O", 0.6209, 0.5985, 0.7549], ["O", 0.6425, 0.3852, 0.9603], ["O", 0.047, 0.1094, 0.739], ["Ta", 0.9711, 0.8568, 0.8731], ["O", 0.7764, 0.8577, 0.7186], ["B", 0.0121, 0.2699, 0.6703], ["O", 0.8368, 0.4267, 0.9146], ["B", 0.4254, 0.4639, 0.836], ["O", 0.9252, 0.9814, 0.8938], ["O", 0.3387, 0.6628, 0.9621], ["Ta", 0.8656, 0.2747, 0.9258], ["O", 0.9515, 0.3466, 0.8159], ["O", 0.847, 0.6635, 0.9569], ["O", 0.5205, 0.0025, 0.962], ["O", 0.9085, 0.7348, 0.7564], ["Ta", 0.3496, 0.5247, 0.6887], ["Ta", 0.2526, 0.8528, 0.8854], ["O", 0.3617, 0.9253, 0.7445], ["O", 0.4783, 0.9479, 0.6565], ["Ta", 0.4329, 0.2737, 0.7217], ["O", 0.8397, 0.2529, 0.9661], ["O", 0.7117, 0.0989, 0.9197], ["O", 0.5655, 0.1447, 0.7727], ["O", 0.1176, 0.4856, 0.7647], ["O", 0.0017, 0.9689, 0.6582], ["O", 0.717, 0.8242, 0.6577], ["O", 0.4015, 0.8414, 0.86], ["O", 0.781, 0.8827, 0.7746], ["O", 0.8689, 0.273, 0.7535], ["O", 0.3426, 0.0969, 0.7045], ["Ta", 0.1999, 0.0559, 0.9306], ["Ta", 0.0373, 0.1787, 0.8829], ["O", 0.4791, 0.7253, 0.7782], ["O", 0.5865, 0.8636, 0.8918], ["O", 0.3403, 0.1482, 0.9591], ["O", 0.1672, 0.9613, 0.7659], ["O", 0.2055, 0.3169, 0.7956], ["Ta", 0.9964, 0.9545, 0.758], ["O", 0.1926, 0.5193, 0.7085], ["O", 0.1355, 0.6663, 0.9031], ["O", 0.3929, 0.2187, 0.7597]]}, "definitions": "The barrier for holes is the channel's valence edge less the insulator's, and that for electrons is the insulator's conduction edge less the channel's. By our own rule, the glass's valence edge passes over one filled level for every 20 anions, which in oxides usually puts it 0.2 to 0.7 eV under the highest, and with nitrogen can put it further. Its conduction edge passes over up to as many empty levels that are spread over fewer than ten atoms.", "run_times": ["r²SCAN and HSE06 on the channel's crystal (4 atoms): 11 s on 16 vCPUs (Intel Xeon).", "melt, quench and vibrations of the glass with PET-MAD, 6 runs (99 atoms): 1,955 to 2,280 s each on 4 vCPUs (AMD EPYC).", "r²SCAN relaxation of the glass in the DFT code, 6 runs (99 atoms): 195 to 463 s each on 16 vCPUs (AMD EPYC).", "levels of the glass in the DFT code, once with HSE06 and twice with dielectric-dependent PBE0, 6 runs (99 atoms): 195 to 840 s each on 16 vCPUs (AMD EPYC, Intel Xeon).", "melt and quench of the insulator on the channel with PET-MAD, 10 runs (276 atoms): 813 to 1,658 s each on 16 vCPUs (AMD EPYC, Intel Xeon).", "r²SCAN relaxation of the stack in the DFT code, 10 runs (366 atoms): 414 to 846 s each on 16 vCPUs (Intel Xeon)."]}